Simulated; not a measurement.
{"formula": "ZrMn4Al", "space_group": "F-43m", "property": "surface energy and work function", "of": {"face": "(1 0 0)", "terminations": ["Zr, with 2 Mn at 0.84 Å beneath it as cut", "2 Mn, with Al at 0.92 Å beneath it as cut"]}, "method": {"name": "r²SCAN on a slab", "program": "dft", "known_error": "In our r²SCAN tests on four faces of Fe and Ni, work functions were 0.25 to 1.0 eV too low, and Fe's mean surface energy matched measurement; other magnets' are untested."}, "notes": ["The slab was started in the crystal's magnetic order, and no other was tried at the face.", "The surface stress is rough: in our test on one face of a metal, it went from 0.8 to 1.9 N/m with the mesh and the thickness.", "The moments are sizes, for each element's outermost atoms, however deep those lie. Each is within a sphere whose radius is about 0.4 of its atom's shortest bond, so a change in that bond at the face changes the value by that alone.", "The cut breaks 23.6 Zr–Mn (2.94 to 2.95 Å), 15.7 Mn–Al (2.87 Å), 15.7 Mn–Mn (2.45 Å) and 7.9 Zr–Al (3.07 Å) bonds per nm², for the two new faces together.", "The slab's two sides differ, so its energy and stress are their means, and any pair of numbers is in the order of the terminations.", "The slab is bare and stoichiometric. A learned potential (PET-OMat) chose its cut and starting positions, from which r²SCAN relaxed it, with its middle held. A reconstruction may have been missed, and no other thickness was tried.", "The remaining notes are on the crystal's structure and ground state.", "r²SCAN can give a metal moments that are too large, or that the real one lacks, and can choose the wrong order."], "caution": "The crystal's structure or ground state is in some doubt; see the notes after the results.", "structure": {"cell": {"a": 7.09}, "sites": [["Zr", "4a", 0, 0, 0], ["Mn", "16e", 0.6235, 0.6235, 0.6235], ["Al", "4c", 0.25, 0.25, 0.25]], "relaxed_in": "r²SCAN", "starting_structure": "a calculated one from the Alexandria database", "slab": {"atoms": 24, "thickness_A": 14.0, "surface_cell": {"a": 5.04, "b": 5.04, "gamma": 90.0}}}, "values": {"mean_surface_energy_J_per_m2": 2.03, "work_function_eV": [3.54, 3.54], "mean_tensile_surface_stress_averaged_over_directions_N_per_m": 0.0, "outer_atoms_move_out_from_slab_middle_A": [{"Zr": -0.19}, {"Mn": 0.14}], "moment_within_spheres_of_topmost_atoms_μB": [{"Mn": 3.59}, {"Mn": 3.87}], "their_moment_within_spheres_in_the_crystal_μB": [{"Mn": 2.87}, {"Mn": 2.87}]}, "ground_state": {"method": "r²SCAN", "program": "dft", "energy_above_hull_meV_per_atom": 82, "magnetic_order": "antiferromagnetic"}, "notes_on_the_results": {"notes": ["Another cut of this face gives 1.95 J/m², as the mean of its two sides.", "Another cut of this face gives 1.95 J/m².", "The remaining notes are on the crystal's structure and ground state.", "In its magnetic order, a distortion strains the crystal by up to 1.3% and shifts atoms by up to 0.04 Å, which is averaged out in the structure that is given."]}, "run_times": {"this_property": ["The learned potential PET-OMat, first guess at the structure, which DFT may not use (12 atoms): 11 s on 4 vCPUs (AMD EPYC).", "The learned potential PET-OMat, screening and relaxations of candidate slabs, 3 runs (at most 96 atoms): from 53 s (1 face) to 1.9 min (7 faces) on 16 vCPUs, summing to 3.8 min.", "r²SCAN relaxation in a fixed cell, 6 runs (spin-polarised, cell with vacuum): from 1.9 min (36 atoms, 48 k-points, 6 steps) to 8.5 min (36 atoms, 48 k-points, 8 steps) on 16 vCPUs, summing to 29 min.", "r²SCAN single point, 11 runs (spin-polarised): from 48 s (12 atoms, 1,210 k-points) to 5.2 min (36 atoms, 88 k-points, cell with vacuum) on 16 vCPUs, summing to 29 min.", "Together these used 17 vCPU-hours.", "These runs were for 6 cuts of its faces together."]}}